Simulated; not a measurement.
{"formula": "WCoRu", "space_group": "Ima2", "property": "electric field gradients and quadrupole couplings", "method": {"name": "r²SCAN", "program": "dft", "known_error": "In our tests on 74 crystals, none a known magnet or with a U, 83 quadrupole couplings lay typically 10% from the measured ones, but small ones can be far off, and in four salts with nearly degenerate d orbitals Fe's Mössbauer splittings were mostly 1.6 to 3 times too large."}, "notes": ["The gradients are for atoms at rest. Vzz is the tensor's principal value of largest size. A coupling is the size of eQVzz/h, for the isotope's tabulated quadrupole moment Q (Stone, IAEA, INDC(NDS)-0833, 2021).", "Spin–orbit coupling is left out, which can move the gradients at and beside W. In our tests it moved some heavy elements' by next to nothing, and Bi's in Bi₂Se₃ by over half.", "We haven't compared a gradient at W with measurement, so the known error doesn't cover it.", "The gradients are those of the magnetic state, whose order, uneven filling of the orbitals or slight distortion can give a site a gradient or an asymmetry that the structure's symmetry forbids. Where it makes a site's atoms differ, the largest is given. An NQR line leaves out the hyperfine field of that order, which would split it.", "The remaining notes are on the crystal's structure and ground state.", "r²SCAN puts the magnetic metals Cr, Fe and Co too low in energy beside many of their compounds, so one that has been made can seem unstable, most of all where that element is among its competing phases."], "caution": "Some of these results are doubtful; see the notes after them.", "values": {"sites": {"W": {"Vzz_1e21_V_per_m2": -6.84, "asymmetry": 0.37}, "Co": {"Vzz_1e21_V_per_m2": -1.48, "asymmetry": 0.83, "Vzz_axis": "at 67° to its shortest bond (to Co)", "isotope": "59Co", "quadrupole_coupling_size_MHz": 15.1, "highest_NQR_line_MHz": 2.99}, "Ru": {"Vzz_1e21_V_per_m2": 5.12, "asymmetry": 0.55, "isotope": "101Ru", "quadrupole_coupling_size_MHz": 56.9, "highest_NQR_line_MHz": 16.2}}}, "structure": {"cell": {"a": 4.667, "b": 5.905, "c": 5.768}, "sites": [["W", "4b", 0.25, 0.1536, 0], ["Co", "4a", 0, 0, 0.3493], ["Ru", "4b", 0.25, 0.652, 0.2067]], "relaxed_in": "r²SCAN", "starting_structure": "a calculated one from the Alexandria database"}, "ground_state": {"method": "r²SCAN", "program": "dft", "energy_above_hull_meV_per_atom": 119, "magnetic_order": "ferromagnetic", "kind_of_order_is_decided_in_this_method": false}, "notes_on_the_results": {"notes": ["By Löwdin's projections, Co's d orbitals hold 7.80 electrons, and dxy + dx²−y² − (dxz + dyz)/2 − dz² is −0.04, with z along the axis of Vzz. These counts move charge from anions to cations, so they compare only between sites with like neighbours, and to about 0.03 electron. A positive imbalance makes Vzz more positive, but uneven p orbitals, which aren't counted, often outweigh it.", "At W and Ru, a coarser mesh of k-points may change the gradient by up to a quarter, or by 0.04 × 10²¹ V/m² where it is small.", "Where the asymmetry is near 1, Vzz's sign and axis say little.", "The remaining notes are on the crystal's structure and ground state.", "The magnetic order is undecided, since the lowest states are too close to rank with confidence. DFT often gives a metal weak moments that the real one lacks, so this one's may not be real."]}, "run_times": {"this_property": ["r²SCAN single point with electric field gradients, 2 runs (6 atoms, spin-polarised): 84 s (2,560 k-points) and 2.4 min (5,184 k-points) on 16 vCPUs (AMD EPYC).", "r²SCAN single point (6 atoms, 1,440 k-points, spin-polarised): 80 s on 16 vCPUs (AMD EPYC).", "Together these used 82 vCPU-minutes."]}}